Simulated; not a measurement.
{"formula": "Na6MnBr6Cl2", "space_group": "Fm-3m", "property": "magnetic ordering temperature, exchange couplings and magnons", "method": {"name": "r²SCAN+U+rVV10 (U = 1.7 eV on Mn) fit to collinear orders' energies, with a classical Monte Carlo", "program": "The DFT code and UppASD 6.0.2", "known_error": "On oxides and fluorides with a U it was mostly too low, and came within a quarter of the measured ordering temperature for 7 of 9 in our first test but only 1 of 11 in a second, where it gave 0.1 to 2 times the measured one, and it was far too high for a ferromagnetic iodide."}, "notes": ["The couplings are from the energies of collinear orders, with the relaxed crystal held. 4 runs were made, in cells of up to 30 atoms. The k-meshes have 16 to 18 points.", "The Curie–Weiss temperature is much rougher than an ordering temperature, and can have the wrong sign where couplings compete.", "A coupling's neighbours are the number of such pairs that an atom of its first site has, on average.", "With the same couplings, quantum spins S would have mean-field and Curie–Weiss temperatures (S + 1)/S times as large as these classical ones.", "With a U the couplings and magnons may still be too strong. Classical spins order too low, which can hide that in the temperature.", "The remaining notes are on the crystal's structure and ground state.", "In our tests on five chlorides and bromides, the gap in r²SCAN with a U was up to 1.5 eV too narrow.", "r²SCAN+U+rVV10 can choose the wrong magnetic order, or give one to a crystal that really has none."], "caution": "Some of these results are doubtful; see the notes after them.", "structure": {"cell": {"a": 11.532}, "sites": [["Na", "24d", 0, 0.25, 0.25], ["Mn", "4a", 0, 0, 0], ["Br", "24e", 0.2358, 0, 0], ["Cl", "8c", 0.25, 0.25, 0.25]], "relaxed_in": "r²SCAN+U+rVV10 (U = 1.7 eV on Mn)", "starting_structure": "a calculated one, made by putting other elements into a structure from the Materials Project or the Crystallography Open Database and relaxing it with the learned potential PET-OMat"}, "values": {"neel_temperature_K": null, "mean_field_temperature_K": 1.3, "curie_weiss_temperature_K": -3.9, "model_keeps_the_order": true, "magnon_bandwidth_meV": 0.27, "mean_spins_with_what_they_induce_μB": {"Mn": 5.0}, "chief_couplings": [{"pair": "Mn–Mn", "distance_Å": 8.15, "neighbours": 12, "spins": "67% opposed", "J_meV": -0.08}]}, "ground_state": {"method": "r²SCAN+U+rVV10", "program": "dft", "energy_above_hull_meV_per_atom": 9, "magnetic_order": "antiferromagnetic"}, "notes_on_the_results": {"notes": ["They are fitted to E = −Σ J e·e over pairs of unit vectors, so a positive J favours parallel spins. There is 1 coupling, out to 8.2 Å, which takes in those of longer bonds. The fit misses the energies by 0.00 meV per spin, where those energies span 0.67 meV per spin.", "All of one atom's couplings add up to: Mn +0.34 meV. In such a sum each counts as positive where it favours this order. In the model, parallel spins lie 0.67 meV per spin above this order, with the structure held.", "In the model this order is stable against every small turn, so no spiral, canting or other order lies lower.", "In a classical Monte Carlo (UppASD) it orders at 0.43 K, against 1.3 K in mean field. In two directions or three the order has next to no stiffness against a slow twist, since its couplings are weak there, or cancel. The Monte Carlo's figure then rests on what little holds the order together, and on the shape of the sample that was simulated, so it isn't given as a value. Whether and where the real crystal orders would also depend on quantum fluctuations and on the anisotropy, which is left out.", "The magnons are from linear spin-wave theory without anisotropy, and long waves travel at 0.23 km/s in the fastest direction. The long waves' speed in the slowest direction couldn't be settled. But the long waves depend too much on distant couplings for that to be given as a value.", "The remaining notes are on the crystal's structure and ground state.", "The spins lie 8.2 Å or more apart and hardly couple, so they would be paramagnetic at all but the lowest temperatures."]}, "run_times": {"this_property": ["r²SCAN+U+rVV10 single point, 4 runs (30 atoms, spin-polarised): from 8 s (16 k-points) to 18 s (18 k-points) on 16 vCPUs (Intel Xeon), summing to 49 s.", "UppASD, classical Heisenberg Monte Carlo temperature scan with the model's ground state and spin waves (2 spins and 12 couplings per cell, supercells of some thousands of spins): 26 s on 16 vCPUs (AMD EPYC).", "Together these used 20 vCPU-minutes."]}}